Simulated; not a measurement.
{"defect": "Y in place of Hf", "place": "2.4 Å from the electrode's outer plane at interface 1", "stack": "amorphous HfO₂ between TiN(001) electrodes", "series": ["Y in place of the oxide's cation, in a stack of amorphous HfO₂ between TiN(001) electrodes, by its depth", "Impurities in place of the oxide's cation at interface 1, in a stack of amorphous HfO₂ between TiN(001) electrodes, by the element", "Y in place of the oxide's cation at the interface, for amorphous HfO₂ between electrodes, by the electrode"], "model": "The clean cell has 289 atoms and an area of 116 Å², with sides of 10.8 and 10.8 Å. It repeats the electrode and the oxide with no vacuum, so it's a shorted capacitor with two interfaces, whose outer planes of metal are 18.8 Å apart. The electrode is 5 atomic planes of rock-salt TiN(001). It has r²SCAN's lattice. The oxide has its exact formula, with no further oxygen for the electrode. So thin a glass lies partly in layers along the electrodes. The learned potential PET-MAD melted the oxide and cooled it over 19 ps to its bulk's density, with springs that kept the electrode whole and the layers from mixing. r²SCAN took the lowest of 3 such stacks, tried 14 local disturbances on it (none of the last round lowered it by over 0.06 eV), and relaxed its atoms and period. It is one model, and a real interface has many structures. A barrier comes from a straight line through the oxide's inner potentials, extended towards the metal, though in a glass they can bend. ", "method": "Plane-wave PAW DFT, with waves that fade out about a cutoff of 510 eV and end at 561, a shifted 2×2×1 k-mesh and 0.2 eV of Gaussian smearing, extrapolated to none. The meta-GGA r²SCAN relaxed all the atoms. The screened hybrid HSE06, the meta-GGA LAK and the GGA PBEsol are single points on its structures. Each functional's last run had a search for lower electronic states, and a free spin unless a note says otherwise. A hybrid gives the oxide the widest gap of these, and is the least suited to the metal. The learned potential PET-MAD relaxed 13 starts at this site. r²SCAN relaxed 3 of the resulting forms. Before r²SCAN's lowest form was chosen, another learned potential relaxed 64 distortions of the best so far, and r²SCAN relaxed 1 of the new forms that it gave. The lattice is the clean stack's. Every formation energy includes r²SCAN's step to a 4×4×1 mesh, which is −0.02 eV. The oxide's band edges are its bulk's in the same functional, lined up by the potential at its inner atoms. A glass's lie in the tails of its bands. The cell is neutral, so any charge on the defect comes from the electrodes, whose Fermi level sets it. Every value is for this cell's 8.6 × 10¹³ defects per cm², with no correction to a lone defect. Inside the oxide that density favours smaller charges, lowers a positive defect's levels and raises a negative one's. No value has vibrations or temperature.", "known_errors": "Against 10 measured barriers for electrons, in stacks with stoichiometric interfaces, HSE06 was 1.34 eV off on average (42% of their size), mostly too low. That failed our check, as it did no better between like cases than predicting no change. Against 8 measured barriers for electrons, in stacks with oxidised interfaces, HSE06 was 0.80 eV off on average (25% of their size), mostly too low. That failed our check, as it did no better between like cases than predicting no change. A defect's shift of the barrier had the measured sign in 9 of 9 cases in HSE06, as a median over sites, though 7 of those medians were under 0.1 eV. No formation energy or size of a shift was checked. Where this model's barriers differ from a real gate's, a defect inside the oxide can take another charge there, and its energy differs by about its charge times that. In r²SCAN, doubling the cell's area (at one k-point) lowered the formation energies of charged defects inside the oxide by 0.07 to 0.21 eV in HfO₂ (four cases, averaging 3.5% of their mean size) and by 0.4 to 0.5 eV in SiO₂ (three, 23%). It moved two in amorphous Al₂O₃ by −0.1 and +0.7 eV, the second of which had rebuilt the small cell's glass, and two at an interface by up to 0.06 eV. A harder search, from other random starts, agreed within 0.02 eV in 22 of 23 sampled cases, and lowered one O vacancy in a glass by 1.4 eV (23%). Both used only PET-MAD. Further starts from another learned potential lowered 5 of 50 cases by over 0.1 eV, by a median of 0.4 eV (19%) and up to 4.8, and the method says whether this case had those. No search annealed, so a lower form can still be missed, above all in a glass.", "notes": ["The barrier's shift is this form's, and not the defect's in general. In r²SCAN another form, in which no atom has left its site, is 0.11 eV higher, and at this cell's density shifts it by +0.07 eV instead of +0.32."], "conventions": "A formation energy exchanges atoms with hcp Y and hcp Hf. A solid element has its r²SCAN structure and no spin, and a hybrid's energy for a metal is a doubtful zero. Edges and peaks count from the Fermi level, and the near atoms' places from the defect, with z rising through the oxide from interface 1 to 2. The barrier runs from the Fermi level to the oxide's conduction edge. The bands' shift fades towards a far electrode because the two are shorted. The barrier's shift follows that of the bands back to the nearer interface, and a positive one raises the electrode's effective work function. A peak is one in the density of Kohn–Sham states on the oxide's atoms near the defect, between −5 and +2.8 eV, and isn't a charge transition level. An orbital of both spins that lay wholly on those atoms would count as two states.", "the_site_in_the_clean_stack_in_r²SCAN": [{"atom": "Hf229", "bonds_angstrom": ["O 1.97", "O 2.10", "O 2.10", "N 2.17", "O 2.17", "O 2.19"], "bader_charge": 2.61}], "formation_energy_eV": {"HSE06": -0.71, "LAK": -0.73, "r²SCAN": -0.75, "PBEsol": -0.66}, "electron_barrier_of_the_clean_interface_eV": {"HSE06": 1.32, "LAK": 1.04, "r²SCAN": 1.04, "PBEsol": 0.93}, "shift_of_that_barrier_eV": {"HSE06": 0.34, "LAK": 0.34, "r²SCAN": 0.32, "PBEsol": 0.3}, "agreement_of_the_functionals": {"formation_energy": "the same sign in all, with a spread of 0.09 eV, or 13% of its mean size", "shift_of_the_barrier": "the same sign in all, with a spread of 0.04 eV, or 12% of its mean size"}, "relaxed_structure": {"r²SCAN": {"bonds_angstrom": {"Y290": {"O144": 2.14, "O182": 2.2, "O289": 2.23, "O186": 2.33, "O278": 2.33, "N121": 2.4}}, "new_bonds_between_host_atoms_angstrom": {"O144–Hf224": 2.13, "O182–Hf189": 2.4}, "broken_bonds_angstrom": {"Ti125–O144": 3.25}, "largest_move_of_a_host_atom_angstrom": {"within 5 Å": 0.92, "beyond": 0.14}, "near_atoms_angstrom": {"Y290": [0.0, 0.0, 0.0], "O144": [-0.48, 2.0, 0.62], "O182": [-0.17, -0.1, 2.19], "O289": [2.18, -0.25, -0.36], "O186": [-2.11, -0.95, -0.28], "O278": [0.34, -2.29, -0.28], "N121": [-0.03, -0.33, -2.38], "Ti125": [-0.43, 1.73, -2.62], "Ti124": [2.08, 0.01, -2.47], "Ti129": [-2.13, -0.73, -2.44], "Hf161": [2.3, -2.42, 0.36], "Hf243": [-1.63, -3.01, -0.2], "O255": [2.49, -1.21, 2.02], "Hf224": [-0.72, 2.09, 2.74], "Ti128": [0.45, -2.47, -2.47], "Hf275": [-1.75, -1.09, 2.94], "O153": [2.71, 1.55, 1.85]}}}, "other_minima_without_the_electronic_search": {"r²SCAN": [{"eV_higher": 0.11, "bonded_to": "five O and one N"}]}, "electrons": {"HSE06": {"oxide_edges_nearest_the_defect_in_the_clean_stack_eV": {"valence": -4.25, "conduction": 1.31}, "those_edges_as_the_layer_of_defects_shifts_them_eV": {"valence": -4.06, "conduction": 1.49}, "peaks_that_it_adds_in_that_gap": "none found", "bader_electrons_gained_by_the_electrode": -0.35, "bader_charges": {"Y290": 2.21, "O144": -1.39, "O182": -1.4, "O289": -1.41, "O186": -1.42, "O278": -1.41, "N121": -1.89}, "their_changes_from_the_clean_stack": {"O144": -0.02, "O182": 0.0, "O289": 0.0, "O186": 0.0, "O278": 0.01, "N121": 0.02}, "spin_on_the_near_atoms_muB": 0.0, "shift_of_the_oxide's_bands_eV_by_distance_from_that_interface": {"4 Å": 0.19, "7 Å": 0.24, "10 Å": 0.21, "12 Å": 0.16, "14 Å": 0.09}}, "LAK": {"oxide_edges_nearest_the_defect_in_the_clean_stack_eV": {"valence": -3.56, "conduction": 1.03}, "those_edges_as_the_layer_of_defects_shifts_them_eV": {"valence": -3.37, "conduction": 1.21}, "peaks_that_it_adds_in_that_gap": "none found", "bader_electrons_gained_by_the_electrode": -0.36, "bader_charges": {"Y290": 2.21, "O144": -1.39, "O182": -1.4, "O289": -1.4, "O186": -1.42, "O278": -1.41, "N121": -1.91}, "their_changes_from_the_clean_stack": {"O144": -0.02, "O182": 0.0, "O289": 0.0, "O186": 0.0, "O278": 0.01, "N121": 0.02}, "spin_on_the_near_atoms_muB": 0.0, "shift_of_the_oxide's_bands_eV_by_distance_from_that_interface": {"4 Å": 0.19, "7 Å": 0.24, "10 Å": 0.21, "12 Å": 0.16, "14 Å": 0.1}}, "r²SCAN": {"oxide_edges_nearest_the_defect_in_the_clean_stack_eV": {"valence": -3.41, "conduction": 1.04}, "those_edges_as_the_layer_of_defects_shifts_them_eV": {"valence": -3.23, "conduction": 1.21}, "peaks_that_it_adds_in_that_gap": "none found", "bader_electrons_gained_by_the_electrode": -0.33, "bader_charges": {"Y290": 2.19, "O144": -1.37, "O182": -1.38, "O289": -1.38, "O186": -1.4, "O278": -1.39, "N121": -1.84}, "their_changes_from_the_clean_stack": {"O144": -0.02, "O182": 0.0, "O289": 0.0, "O186": 0.0, "O278": 0.01, "N121": 0.02}, "spin_on_the_near_atoms_muB": 0.0, "shift_of_the_oxide's_bands_eV_by_distance_from_that_interface": {"4 Å": 0.18, "7 Å": 0.23, "10 Å": 0.2, "12 Å": 0.16, "14 Å": 0.09}}, "PBEsol": {"oxide_edges_nearest_the_defect_in_the_clean_stack_eV": {"valence": -2.97, "conduction": 0.92}, "those_edges_as_the_layer_of_defects_shifts_them_eV": {"valence": -2.81, "conduction": 1.08}, "peaks_that_it_adds_in_that_gap": "none found", "bader_electrons_gained_by_the_electrode": -0.29, "bader_charges": {"Y290": 2.11, "O144": -1.31, "O182": -1.32, "O289": -1.33, "O186": -1.34, "O278": -1.33, "N121": -1.75}, "their_changes_from_the_clean_stack": {"O144": -0.03, "O182": 0.0, "O289": -0.01, "O186": 0.0, "O278": 0.01, "N121": 0.02}, "spin_on_the_near_atoms_muB": 0.0, "shift_of_the_oxide's_bands_eV_by_distance_from_that_interface": {"4 Å": 0.17, "7 Å": 0.21, "10 Å": 0.18, "12 Å": 0.14, "14 Å": 0.08}}}, "run_times": ["search of the defect's forms with the learned potential PET-MAD (289 atoms): 147 s on 16 vCPUs (Intel Xeon).", "relaxation with r²SCAN, 5 runs (289 atoms): 139 to 1,257 s each on 16 vCPUs (AMD EPYC, AMD EPYC 9755, AMD EPYC 9R45, Intel Xeon).", "single point with r²SCAN, 4 runs (289 atoms): 343 to 785 s each on 32 vCPUs (AMD EPYC, Intel Xeon).", "relaxations with a learned potential, and not DFT (289 atoms): 11 s on one shared H100.", "single point with HSE06 (289 atoms): 304 s on one H200.", "run in the DFT code that needed a larger machine (289 atoms): 2,820 s on 60 vCPUs (AMD EPYC).", "single point with HSE06 (289 atoms): 266 s on one H100.", "single point with LAK, 2 runs (289 atoms): 721 to 1,081 s each on 32 vCPUs (AMD EPYC, AMD EPYC 9755).", "single point with PBEsol, 2 runs (289 atoms): 436 to 651 s each on 32 vCPUs (AMD EPYC)."]}